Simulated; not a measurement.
{"material": "amorphous SiO₂/largely crystalline HfO₂ with an oxide layer of 75% C and 25% Dy", "family": "dipole layers between amorphous silica and largely crystalline hafnia", "design": {"dopant": "Dy", "codopant": "C", "share": 75}, "added_cations_1e14_per_cm2": {"C": 5.44, "Dy": 1.81}, "method": "Learned potentials made this structure. NEP89 quenched the two films, and PET-MAD relaxed them, and then, with every mass set to 25 u, melted the middle of the stack at 5000 K, held it at 3200 K for 4.5 ps, cooled it to 1400 K in 9 ps and then to 100 K, and relaxed it. r²SCAN in our DFT code at 500 eV (PAW, Γ point, dipole correction) then relaxed it for up to 12 steps, towards 0.12 eV/Å. Atoms tagged 0 stayed where the potentials put them, and those tagged 2 moved as one body. The undoped stacks' and crystalline oxides' values were calculated beforehand in our DFT code, with the same PAW files. A threshold shift is the vacuum step of a blank, which is the same stack with a layer of HfO₂, less this stack's. The learned potential is poor for open 4f shells, so it melted Y in place of Dy, and only the DFT relaxation tells the two apart. There Dy is trivalent, with its 4f electrons held in the core, so their levels are left out of the gap. In trials with C alone, no chain of bonds joined the silica to the hafnia in 12 of 16 cells. The shift of such a cell is that of two separate faces with the oxide between them, and not of a bonded gate stack. About half of the carbon was free CO₂.", "check_against_measurements": "This method missed its check: for six elements, differences between mean shifts were 0.32 V off, where 0.25 was allowed and predicting no change gives 0.44. That supports a large change's direction, and not its size. The other quantities are unchecked. No measured shift was compared for C. Measured with Dy alone, in other stacks: about −0.25 V from a 1 nm cap, of which an unknown share reached the interface (Van Elshocht et al., Journal of Vacuum Science and Technology B 27, 209, 2009).", "limits": "There is no silicon channel, gate metal or fixed charge, and the layer was put at the interface by hand. The potentials have no explicit long-range electrostatics. PET-MAD's energies favour large dipoles more than r²SCAN's do, so it probably exaggerates differences between layers. The slab's free faces can set its gap. The melt's height is fixed by an assumed volume for each oxide, which the added thickness mostly repeats.", "note": "This is one small glass. Its step scatters from glass to glass by 0.6 to 1.2 V, depending on the layer, so only the mean of many is a prediction. A state's shares are as our DFT code divides it among the atoms, and another division would give other shares.", "caution": "Some of these results are doubtful; see the notes after them.", "zero_of_the_shifts": "The blank only adds HfO₂ to HfO₂, which should shift nothing, yet its vacuum step lies 0.26 ± 0.05 V from that of the stack with no layer, for an unknown cause. So the zero of these shifts is unsure by about that much, and those from the blank were mostly more negative than the measured ones.", "r2SCAN": {"vacuum_step_hafnia_less_silica_eV": -1.047, "slab_gap_eV": 3.848, "highest_filled_state_shares": {"O": 0.94, "Si": 0.0, "Hf": 0.01, "C": 0.03, "Dy": 0.01}, "lowest_empty_state_shares": {"O": 0.39, "Si": 0.0, "Hf": 0.59, "C": 0.02, "Dy": 0.0}, "threshold_shift_V": -0.322, "largest_force_left_eV_per_angstrom": 0.122, "dopants": {"C": {"effective_coordination_number": 2.39, "oxygen_bond_angstrom": 1.217, "share_of_its_oxygens_on_Si": 0.13, "share_of_its_oxygens_on_Hf": 0.27}, "Dy": {"effective_coordination_number": 6.02, "oxygen_bond_angstrom": 2.255, "share_of_its_oxygens_on_Si": 0.0, "share_of_its_oxygens_on_Hf": 0.83}}, "Si_O_Si_bridges": 44, "oxygens_on_one_Si": 8, "O_O_bonds": 0}, "structure_from_the_learned_potentials": {"cell_angstrom": [10.5, 10.5, 30.0], "elements": "O O Si O O O O Si Si O O Si O O O Si O O Si Si Si O O Si O O O Si O O Si Si O O O O O Si Si O O O Si Si O O Si O O Si O O O O O O O O O Si O Si Si O O O O Si Si O O Si Hf O O O Hf Hf O O O Hf O Hf O Hf Hf O O Hf Hf O O O O Hf O O O O Hf Hf O Hf Hf O O O O O O O O O Hf Hf Hf Hf O O O O O Hf O O Hf O O O O Hf O O O Hf Hf O O O Hf O O O O O O C C O C O Dy O C O O C O O O O O O Dy C O", "tags": "10001011101011000110110111110011001110110101000100010101111001010000100011221212111121222222212221121212211211221112122212211111111212221122122111111111111111111111111", "positions_angstrom": [[9.968, 2.606, 10.748], [0.514, 7.755, 7.999], [7.578, 5.099, 6.038], [5.448, 2.96, 7.392], [0.295, 1.207, 15.449], [6.96, 9.418, 5.821], [2.577, 10.199, 15.944], [9.461, 3.373, 12.107], [2.702, 0.503, 9.492], [1.35, 4.02, 5.454], [10.201, 2.903, 13.464], [0.034, 3.964, 6.438], [1.283, 1.191, 9.771], [5.211, 9.489, 9.815], [3.249, 5.728, 5.684], [6.077, 6.374, 8.292], [7.47, 6.648, 5.464], [9.919, 6.167, 9.769], [10.206, 1.138, 10.083], [3.808, 7.034, 6.448], [6.444, 2.432, 11.946], [7.949, 2.891, 12.204], [5.039, 7.69, 5.619], [9.901, 3.63, 17.482], [1.181, 6.573, 11.772], [9.79, 10.451, 11.168], [6.415, 1.271, 10.729], [5.005, 4.894, 10.675], [6.71, 7.757, 7.725], [0.316, 5.029, 7.629], [6.506, 10.465, 9.702], [4.254, 9.295, 11.097], [4.504, 6.445, 7.822], [2.979, 3.756, 7.525], [5.853, 1.838, 13.319], [3.284, 0.082, 10.97], [9.549, 5.014, 12.032], [4.164, 3.02, 8.349], [10.104, 6.384, 11.363], [5.46, 8.742, 20.591], [4.05, 3.232, 5.201], [2.032, 6.199, 9.391], [5.555, 2.891, 5.786], [9.706, 2.216, 14.877], [9.461, 0.794, 8.632], [3.743, 1.508, 8.757], [9.966, 0.881, 7.102], [7.728, 9.441, 10.058], [0.534, 10.145, 6.79], [2.902, 4.169, 5.934], [2.411, 9.718, 8.529], [5.966, 5.989, 9.89], [6.595, 4.036, 5.274], [5.756, 3.894, 11.682], [0.008, 2.388, 6.826], [6.254, 9.624, 14.286], [9.32, 7.803, 11.653], [3.728, 5.583, 11.402], [3.308, 8.016, 11.032], [0.559, 6.25, 8.64], [9.084, 4.483, 5.872], [8.695, 9.254, 11.317], [1.488, 8.949, 7.444], [4.384, 3.879, 9.631], [8.576, 0.774, 6.292], [6.12, 1.372, 5.611], [6.996, 5.216, 7.573], [7.029, 0.372, 6.547], [2.555, 6.584, 10.892], [2.605, 8.134, 6.558], [6.599, 0.377, 8.171], [6.583, 7.89, 6.1], [9.77, 0.28, 20.655], [0.59, 6.937, 19.634], [6.533, 5.514, 24.791], [1.614, 0.266, 22.985], [9.402, 3.741, 20.703], [2.725, 9.012, 23.267], [8.542, 0.373, 19.05], [9.391, 3.764, 22.786], [3.432, 10.162, 18.931], [9.424, 7.369, 20.646], [9.349, 3.389, 15.975], [4.399, 3.982, 20.6], [4.091, 2.016, 24.755], [1.081, 0.494, 17.114], [0.139, 0.262, 24.372], [4.144, 0.266, 22.791], [9.34, 2.015, 24.746], [2.728, 2.015, 23.276], [7.975, 5.513, 23.263], [9.338, 5.518, 24.742], [6.535, 9.008, 24.791], [3.233, 1.95, 20.933], [1.282, 2.014, 24.799], [5.39, 0.26, 24.376], [4.142, 3.762, 22.792], [8.232, 9.04, 21.115], [0.707, 4.231, 20.025], [6.86, 3.761, 22.984], [1.688, 8.847, 19.374], [5.388, 7.26, 24.369], [8.578, 6.468, 16.832], [5.389, 3.762, 24.377], [7.977, 2.012, 23.269], [2.943, 5.515, 21.173], [0.991, 0.382, 19.428], [1.611, 3.764, 22.986], [0.038, 2.236, 18.036], [5.857, 0.582, 19.449], [9.389, 7.262, 22.78], [6.861, 0.262, 22.982], [8.581, 5.534, 21.148], [8.66, 3.704, 18.657], [7.326, 2.06, 18.921], [0.136, 3.763, 24.374], [6.495, 1.061, 15.026], [2.725, 5.515, 23.269], [1.281, 5.516, 24.793], [9.393, 0.267, 22.784], [6.654, 1.639, 16.994], [4.139, 7.261, 22.785], [6.534, 2.01, 24.795], [1.626, 2.381, 19.578], [8.056, 2.168, 20.975], [0.152, 2.067, 21.044], [4.314, 10.44, 20.652], [3.082, 7.226, 19.057], [6.492, 4.813, 14.741], [0.857, 9.077, 17.621], [0.215, 9.009, 20.842], [0.136, 7.263, 24.366], [2.94, 8.96, 21.193], [1.608, 7.264, 22.974], [4.091, 9.011, 24.741], [7.975, 9.012, 23.261], [1.778, 5.547, 18.86], [4.504, 0.74, 15.679], [6.859, 7.262, 22.974], [1.283, 9.01, 24.791], [4.245, 7.126, 20.697], [9.34, 9.014, 24.737], [4.09, 5.516, 24.747], [5.482, 5.624, 20.498], [5.628, 3.055, 19.295], [8.348, 1.383, 14.613], [2.544, 6.279, 16.644], [6.806, 5.734, 14.114], [6.432, 9.41, 13.067], [3.472, 10.319, 13.897], [3.729, 3.883, 15.371], [3.101, 4.209, 14.464], [7.068, 9.225, 19.199], [8.383, 7.391, 18.905], [3.461, 0.054, 15.08], [2.431, 1.862, 17.732], [7.65, 9.512, 12.62], [8.089, 7.324, 17.519], [5.435, 9.082, 12.302], [3.077, 3.964, 19.085], [1.476, 7.27, 14.845], [0.492, 4.815, 17.501], [4.374, 3.567, 16.288], [7.088, 6.648, 13.458], [4.476, 1.469, 17.803], [1.986, 6.791, 15.751], [7.255, 8.262, 17.204]]}, "structure_after_r2SCAN": {"cell_angstrom": [10.5, 10.5, 30.0], "elements": "O O Si O O O O Si Si O O Si O O O Si O O Si Si Si O O Si O O O Si O O Si Si O O O O O Si Si O O O Si Si O O Si O O Si O O O O O O O O O Si O Si Si O O O O Si Si O O Si Hf O O O Hf Hf O O O Hf O Hf O Hf Hf O O Hf Hf O O O O Hf O O O O Hf Hf O Hf Hf O O O O O O O O O Hf Hf Hf Hf O O O O O Hf O O Hf O O O O Hf O O O Hf Hf O O O Hf O O O O O O C C O C O Dy O C O O C O O O O O O Dy C O", "tags": "10001011101011000110110111110011001110110101000100010101111001010000100011221212111121222222212221121212211211221112122212211111111212221122122111111111111111111111111", "positions_angstrom": [[9.915, 2.596, 10.688], [0.514, 7.755, 7.999], [7.578, 5.099, 6.038], [5.448, 2.96, 7.392], [0.031, 0.971, 15.26], [6.96, 9.418, 5.821], [2.332, 10.008, 15.681], [9.378, 3.337, 12.045], [2.705, 0.501, 9.498], [1.35, 4.02, 5.454], [10.09, 2.792, 13.382], [0.034, 3.964, 6.438], [1.279, 1.18, 9.782], [5.149, 9.471, 9.764], [3.249, 5.728, 5.684], [6.077, 6.374, 8.292], [7.47, 6.648, 5.464], [9.912, 6.142, 9.753], [10.199, 1.12, 10.078], [3.808, 7.034, 6.448], [6.349, 2.431, 11.883], [7.866, 2.849, 12.126], [5.039, 7.69, 5.619], [9.658, 3.432, 17.304], [1.148, 6.53, 11.765], [9.771, 10.424, 11.143], [6.328, 1.263, 10.681], [4.984, 4.923, 10.661], [6.71, 7.757, 7.725], [0.316, 5.029, 7.629], [6.45, 10.443, 9.69], [4.232, 9.274, 11.09], [4.504, 6.445, 7.822], [2.979, 3.756, 7.525], [5.653, 1.826, 13.197], [3.293, 0.089, 10.971], [9.5, 4.974, 12.0], [4.164, 3.02, 8.349], [10.073, 6.346, 11.352], [5.231, 8.527, 20.369], [4.05, 3.232, 5.201], [2.025, 6.197, 9.385], [5.555, 2.891, 5.786], [9.487, 2.034, 14.708], [9.461, 0.794, 8.632], [3.743, 1.508, 8.757], [9.966, 0.881, 7.102], [7.675, 9.435, 10.077], [0.534, 10.145, 6.79], [2.902, 4.169, 5.934], [2.411, 9.718, 8.529], [5.961, 6.009, 9.888], [6.595, 4.036, 5.274], [5.727, 3.924, 11.66], [0.008, 2.388, 6.826], [6.177, 9.536, 14.213], [9.297, 7.769, 11.611], [3.709, 5.598, 11.393], [3.247, 8.025, 11.019], [0.559, 6.25, 8.64], [9.084, 4.483, 5.872], [8.678, 9.227, 11.308], [1.488, 8.949, 7.444], [4.38, 3.908, 9.609], [8.576, 0.774, 6.292], [6.12, 1.372, 5.611], [6.996, 5.216, 7.573], [7.029, 0.372, 6.547], [2.524, 6.582, 10.893], [2.605, 8.134, 6.558], [6.599, 0.377, 8.171], [6.583, 7.89, 6.1], [9.532, 0.057, 20.429], [0.372, 6.723, 19.44], [6.314, 5.295, 24.57], [1.395, 0.047, 22.764], [9.196, 3.525, 20.503], [2.506, 8.794, 23.045], [8.301, 0.152, 18.817], [9.172, 3.545, 22.565], [3.204, 9.967, 18.706], [9.197, 7.149, 20.436], [9.097, 3.183, 15.808], [4.15, 3.768, 20.384], [3.872, 1.797, 24.534], [0.849, 0.274, 16.904], [-0.081, 0.044, 24.151], [3.925, 0.048, 22.57], [9.12, 1.797, 24.525], [2.509, 1.797, 23.054], [7.756, 5.294, 23.042], [9.119, 5.3, 24.521], [6.315, 8.79, 24.57], [3.006, 1.736, 20.708], [1.063, 1.795, 24.578], [5.17, 0.041, 24.154], [3.922, 3.544, 22.57], [8.002, 8.821, 20.878], [0.486, 4.015, 19.815], [6.641, 3.542, 22.763], [1.461, 8.624, 19.154], [5.169, 7.042, 24.148], [8.055, 5.962, 16.762], [5.17, 3.543, 24.155], [7.758, 1.794, 23.047], [2.7, 5.304, 20.933], [0.748, 0.161, 19.195], [1.392, 3.545, 22.764], [-0.186, 2.033, 17.829], [5.63, 0.37, 19.255], [9.169, 7.044, 22.558], [6.642, 0.043, 22.76], [8.364, 5.313, 20.932], [8.433, 3.477, 18.481], [7.091, 1.85, 18.762], [-0.083, 3.545, 24.153], [6.278, 1.0, 14.883], [2.506, 5.296, 23.048], [1.062, 5.297, 24.572], [9.174, 0.048, 22.563], [6.434, 1.492, 16.822], [3.92, 7.042, 22.564], [6.314, 1.791, 24.574], [1.393, 2.161, 19.356], [7.834, 1.943, 20.775], [-0.073, 1.842, 20.822], [4.08, 10.22, 20.436], [2.867, 7.008, 18.826], [6.44, 4.503, 14.74], [0.628, 8.847, 17.399], [-0.019, 8.799, 20.618], [-0.083, 7.044, 24.145], [2.713, 8.743, 20.965], [1.389, 7.045, 22.753], [3.872, 8.793, 24.52], [7.756, 8.794, 23.04], [1.559, 5.342, 18.66], [4.306, 0.495, 15.515], [6.64, 7.044, 22.752], [1.064, 8.792, 24.57], [4.026, 6.91, 20.474], [9.121, 8.795, 24.515], [3.87, 5.297, 24.525], [5.242, 5.398, 20.281], [5.375, 2.826, 19.102], [8.123, 1.242, 14.377], [2.009, 6.354, 16.363], [6.825, 5.507, 14.3], [6.433, 9.319, 13.012], [3.416, 9.947, 13.732], [3.5, 3.732, 15.102], [2.885, 4.152, 14.222], [6.829, 8.992, 18.978], [8.168, 7.147, 18.695], [3.306, -0.22, 14.895], [2.196, 1.641, 17.508], [7.671, 9.426, 12.638], [7.656, 6.9, 17.412], [5.504, 8.971, 12.175], [2.847, 3.741, 18.846], [0.449, 7.151, 14.836], [0.246, 4.619, 17.315], [4.13, 3.32, 15.996], [7.172, 6.497, 13.802], [4.239, 1.28, 17.63], [1.202, 6.77, 15.618], [6.762, 7.783, 17.114]]}, "notes_on_the_results": {"known_limit": "Where our DFT code holds a lanthanide's 4f shell in the core, it uses pslibrary's PAW files with an added f projector. That projector was set by agreement with VASP, so a repeat in VASP isn't wholly independent. "}, "run_times": ["melt and quench of 2 cells with the learned potential PET-MAD, 64 runs (167 atoms): 2,157 to 5,094 s each on 4 vCPUs (AMD EPYC, Intel Xeon).", "r²SCAN relaxation in our DFT code, 122 runs (167 atoms): 182 to 1,385 s each on 16 vCPUs (AMD EPYC, Intel Xeon).", "HSE06 single point in our DFT code, 4 runs (167 atoms): 470 to 719 s each on 16 vCPUs (AMD EPYC).", "r²SCAN relaxation in our DFT code (167 atoms): 643 s on 16 vCPUs (AMD EPYC)."]}